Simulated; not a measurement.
{"property": "capture of carriers at a defect's level", "host": "Hf₀.₅Zr₀.₅O₂ in hafnia's polar orthorhombic form, with Hf and Zr in alternate (001) planes", "formula": "HfZrO4", "space_group": "Pc", "defect": "C on a site of O next to Y on a site of Zr", "symbol": "C_O–Y_Zr", "level": "(-1/-2)", "lies_on": "site 3 of O's 4 kinds (2 Hf and 2 Zr at a mean 2.19 Å in the crystal)", "method": "Every value is calculated by DFT, and not measured, in our plane-wave PAW DFT code. Each is under its method's name: the screened hybrid HSE06; DD-r²SCAN, which is r²SCAN with a share of 1/ε∞ = 0.205 of unscreened exact exchange; the middle-range hybrid HISS; or plain r²SCAN, whose gap is too narrow. The cell has 144 sites, on r²SCAN's lattice, with one mean-value k-point and smooth cutoffs centred on 510 eV (HSE06 and HISS) and 540 eV (DD-r²SCAN and r²SCAN). Each charge's start came from a search of many sites, shapes and spins in r²SCAN and HSE06, on an earlier build. HSE06 relaxed those starts. To find two states that a downhill path joins, one charge's structure is then given the other charge and relaxed. Each method relaxed both states at those spins, and followed each along the line through the minima, with closed shells kept unpolarised. Lower electronic states were searched for at both minima's structures, and not at the other points. The points take a looser SCF tolerance than the default, which moved a test's energy by under 0.2 meV. Where the carrier leaves its orbital on the defect, the difference of the two curves is extended as a straight line. Levels have Kumagai and Oba's correction (Phys. Rev. B 89, 195205), and count from that method's own band edges. The ions beyond the cell are added, as a second vibration that a point charge displaces, to the relaxation energies, Huang–Rhys factors, light, barriers and cross-sections. Cross-sections follow Alkauskas, Yan and Van de Walle (Phys. Rev. B 90, 075202), on each method's anharmonic curves. All take HSE06's electron–phonon coupling with the bands within 26 meV of the edge, uncorrected for the cell's charge, and a point charge's Sommerfeld factor at HSE06's harmonic mean mass. That analysis is by our own code. There is no spin–orbit coupling, dispersion term, vibrational entropy or narrowing of the gap by vibrations.", "lab_check": {"result": "This kind missed most of the marks that were set before it was compared with measurements. Only its levels passed. The figures are HSE06's, mostly for Si, Ge and GaN, and no gate oxide or silicon nitride was checked.", "levels": "Passed in HSE06 and DD-r²SCAN, and missed in the other two. 55 of 57 were found, and missed by 0.13 eV on average (10% of the gap), and by up to 0.67. DD-r²SCAN's missed by 0.13, HISS's by 0.18 and r²SCAN's by 0.28. Differences within a host missed by 0.14 eV, which is 90% of their mean size, though those over 0.2 eV had the right sign in 93% of pairs. The only three in oxides (Ga₂O₃ and ZnO) were all about 0.4 eV too shallow (34 to 71% of their depth). HSE06's gaps of GaN and AlN are 8% too narrow, and the other hybrids' 5 to 16% too wide. Oxides' gaps may be further off.", "relaxation_energies": "Missed. 20 were too large by 0.17 eV on average (53% of the measured mean), as an offset and not a factor, and the other hybrids' were larger still. In GaN about 0.07 eV of that comes from how the measured ones are defined. Changes within a host were good to 28%, and those over 0.1 eV had the right sign in 96% of pairs. Ten phonon energies were 37% too low, largely as they leave out the ions beyond the cell.", "light": "Missed. All 16 energies were too low, by 0.45 eV on average (17%; DD-r²SCAN's missed by 12% and HISS's by 11%) and by up to 1.3 in ZnO, though changes over 0.2 eV within a host all had the right sign. Ten widths in GaN were within 11% on average, but their order was unreliable.", "cross_sections": "Missed badly. 30 of 44 got a value. The 16 that release under three times their relaxation energy were off by a median factor of 10, and by up to 10⁵. The other 14 were off by a median factor of about 6,000, and by up to 10¹⁰ or more, nearly all too low, as were all 7 at attractive centres.", "barriers": "Missed. The cross-sections' own had a value for only 11, which missed by 0.02 eV on average, or as much as their size. Of the 16 classical barriers on the curves, 8 were under 0.1 eV, and the rest were 0.12 to 2.3 eV. So a high barrier or a small cross-section here doesn't show that the real capture is slow."}, "known_error": "A random sample, of 69 levels of 25 defects, was repeated in HSE06 in a cell about twice as large, at one k-point. In gaps over 2 eV the levels moved by 0.3% of the gap on average, the relaxation energies by 1.5% of their mean and the barriers by 5% of theirs. In narrower gaps those were 1.3%, 7% and 27%, the last mostly in a few cases. Cross-sections typically moved under twofold, but at worst by over 10⁵ (in Ge). By the later, fuller set of those repeats, about one in nine distances between the minima, and one in seven Huang–Rhys factors, moved by 10% or more. Searching 26 crossings in all coordinates changed their barriers by about 20% of their mean, and lowered 5 by over 0.1 eV. In a small cell, VASP's HSE06 repeated 172 sums of the two relaxation energies to 0.3% of their mean in the wider gaps, and to 0.5% in the narrower. In one more it ended in another electronic state, and was 55% higher. A barrier that rests on an extended curve is rough. Searching 61 defects again, with three times the random moves, found a lower state at 7 of their 183 stable charges (4%).", "definitions": "Q is the mass-weighted distance along the straight line from the higher charge's minimum (x = 0) to the lower's (x = 1). A charge's relaxation energy is its energy at the other's structure above its own minimum. Its phonon energy is from the cell's curvature along Q about that minimum, and its Huang–Rhys factor counts the phonons in its relaxation. A barrier on the curves is the least classical energy at which the two states meet, with the carrier at its band's edge. Tunnelling or a crossing off the line can make a real activation energy far lower, and a repulsive centre's field adds to it. Marcus's is (released − λ)²/4λ, for the mean relaxation energy λ, where the two are within twofold. A capture is inverted if it releases more than the final charge's relaxation energy. Light's energies are vertical ones, between the level and that band's edge. They're given where they lie in the gap and both charges keep the carrier on the defect, and don't show that it glows. A width is at half height, for a Gaussian. It takes one vibration along the line for all those in the cell, and so is narrower than they would give wherever soft and stiff ones both take part. A cross-section is for direct capture by many phonons alone, into one final structure, and is the coefficient over √(3kT/m), with the density-of-states mass. It leaves out capture through excited or hydrogen-like states, other vibrations, Auger capture and light, so a real one can be far larger. The carrier is taken to be in its band, though many oxides trap holes by themselves. A host's atom between the sites, with an empty site beside it, has sometimes just swung aside by about 1 Å, with its bonds whole. A small v is a vacancy.", "notes_with_values_in_HSE06_unless_they_name_another_method": ["In this host HSE06 traps a hole with no defect, about 0.35 eV from its band's edge. So a defect binds one only by as much as its level is deeper than that.", "Some of these results are doubtful; see the notes after them."], "band_gap_eV": {"HSE06": 5.62, "DD-r²SCAN": 6.33, "HISS": 6.49, "r²SCAN": 4.47}, "level_above_valence_band_eV": {"HSE06": 3.13, "DD-r²SCAN": 3.34, "HISS": 3.64, "r²SCAN": 2.27}, "distance_between_the_minima_u½Å": {"HSE06": 6.21, "DD-r²SCAN": 6.15, "HISS": 6.1, "r²SCAN": 6.2}, "longest_move_of_an_atom_Å": {"HSE06": 0.66, "DD-r²SCAN": 0.64, "HISS": 0.67, "r²SCAN": 0.61}, "part_of_each_relaxation_energy_from_ions_beyond_the_cell_eV": 0.29, "states": [{"charge": -1, "net_spin_μB": 0, "structure_in_HSE06": "One C lies 0.44 Å from a 4-fold site of O, with 1 O at 1.59 Å, 2 Hf at 2.18 to 2.19 Å, 1 Zr at 2.23 Å and 1 Y at 2.52 Å. One Y lies on a 7-fold site of Zr, with 7 O at 2.19 to 3.01 Å and 1 C at 2.52 Å. Those two atoms are 2.52 Å apart.", "relaxation_energy_eV": {"HSE06": 1.61, "DD-r²SCAN": 1.58, "HISS": 1.64, "r²SCAN": 1.41}, "phonon_energy_meV": {"HSE06": 35, "DD-r²SCAN": 34, "HISS": 36, "r²SCAN": 31}, "Huang_Rhys_factor": {"HSE06": 41.0, "DD-r²SCAN": 42.0, "HISS": 41.0, "r²SCAN": 40.0}}, {"charge": -2, "net_spin_μB": 1, "structure_in_HSE06": "One C lies on a 4-fold site of O, with 1 Zr at 2.12 Å, 2 Hf at 2.18 to 2.20 Å, 1 Y at 2.36 Å and 4 O at 2.55 to 2.75 Å. One Y lies on a 7-fold site of Zr, with 6 O at 2.17 to 2.39 Å and 1 C at 2.36 Å. Those two atoms are 2.36 Å apart.", "relaxation_is_a_rough_one_from_an_extended_curve_in": "HSE06, DD-r²SCAN, HISS and r²SCAN", "relaxation_energy_eV": {"HSE06": 3.35, "DD-r²SCAN": 3.34, "HISS": 3.54, "r²SCAN": 2.85}, "phonon_energy_meV": {"HSE06": 32, "DD-r²SCAN": 32, "HISS": 34, "r²SCAN": 29}, "Huang_Rhys_factor": {"HSE06": 100.0, "DD-r²SCAN": 98.0, "HISS": 99.0, "r²SCAN": 90.0}}], "electron_capture": {"reaction": "C_O–Y_Zr(-1) + e⁻ → C_O–Y_Zr(-2)", "centre": "repulsive", "energy_released_eV": {"HSE06": 2.48, "DD-r²SCAN": 2.99, "HISS": 2.85, "r²SCAN": 2.19}, "barrier_rests_on_an_extended_curve_in": "HSE06, DD-r²SCAN, HISS and r²SCAN", "barrier_on_the_curves_eV": {"HSE06": 0.08, "DD-r²SCAN": 0.02, "HISS": 0.06, "r²SCAN": 0.07}, "absorbed_light_that_frees_the_carrier_eV": {"HSE06": 4.09, "DD-r²SCAN": 4.57, "HISS": 4.49, "r²SCAN": 3.6}, "direct_multiphonon_cross_section_at_300_K_cm²": {"HSE06": 6.1e-18, "DD-r²SCAN": 7.4e-17, "HISS": 1.4e-17, "r²SCAN": 1.2e-17}, "its_range_among_the_hybrids_in_decades": 1.1, "in_HSE06": {"coupling_eV_per_u½Å": 0.01, "coupling_taken_at": "C_O–Y_Zr(-2)", "Sommerfeld_factor_at_300_K": 0.015, "coefficient_at_300_K_cm³_per_s": 5.3e-11, "cross_section_cm²": {"150 K": 4.7e-19, "450 K": 2e-17}, "its_activation_energy_near_300_K_eV": 0.08}}, "hole_capture": {"reaction": "C_O–Y_Zr(-2) + h⁺ → C_O–Y_Zr(-1)", "centre": "attractive", "energy_released_eV": {"HSE06": 3.13, "DD-r²SCAN": 3.34, "HISS": 3.64, "r²SCAN": 2.27}, "barrier_on_the_curves_eV": {"HSE06": "not found, as the level stops moving", "DD-r²SCAN": "not found, as the level stops moving", "HISS": "not found, as the level stops moving", "r²SCAN": "not found, as the level stops moving"}, "emitted_light_eV": {"HSE06": 1.52, "DD-r²SCAN": 1.76, "HISS": 2.0, "r²SCAN": 0.87}, "its_width_at_0_K_eV": {"HSE06": 0.4, "DD-r²SCAN": 0.4, "HISS": 0.4, "r²SCAN": 0.39}, "no_cross_section": "The curves give none."}, "agreement_between_methods": {"the_level_lies": {"in the gap's upper half": "HSE06, DD-r²SCAN, HISS and r²SCAN"}, "the_electron's_capture_is": {"not inverted": "HSE06, DD-r²SCAN, HISS and r²SCAN"}, "the_hole's_capture_is": {"inverted": "HSE06, DD-r²SCAN, HISS and r²SCAN"}, "range_of_λ_among_the_hybrids_as_percent_of_its_mean": 5}, "atoms_in_HSE06": {"orbital_that_takes_the_carrier": "By Löwdin's projections at x = 0.5 and one k-point, which can make like atoms differ, it has 47% on C1 (mostly p), 14% on O1 (mostly p), 7% on Zr1 (mostly d) and 6% on Hf2 (mostly d), and 2% on the half of the atoms that is furthest from the defect.", "bonds_and_near_distances_that_change_most_Å_from_-1_to_-2": ["O1–C1 1.587 → 2.550", "O1–Zr3 2.728 → 2.113", "Hf2–O10 3.003 → 3.242", "Zr2–O1 2.421 → 2.208", "C1–Y1 2.522 → 2.356", "O8–Y1 3.008 → 3.137"], "columns": "atom | place at x = 0, in Å from the defect's middle | move to x = 1, in Å | moments at x = 0 and 1, in μB | Bader charges likewise", "nearest_atoms": ["C1 | -0.65 -0.77 0.76 | 0.02 0.00 -0.36 | 0.00 0.55 | -1.10 -1.56", "Y1 | 0.65 0.77 -0.76 | -0.01 -0.02 -0.12 | 0.00 0.10 | 2.24 2.22", "O1 | -0.64 -0.83 2.34 | 0.21 0.17 0.60 | 0.00 0.03 | -1.23 -1.38", "Hf1 | 1.14 -1.74 1.54 | -0.14 0.11 0.06 | 0.00 0.04 | 2.64 2.66", "Hf2 | -1.82 0.86 1.63 | 0.14 -0.14 -0.02 | 0.00 0.07 | 2.64 2.64", "O2 | 1.54 2.52 -1.72 | 0.01 0.01 -0.02 | 0.00 0.01 | -1.38 -1.38", "O3 | 2.21 -0.35 0.36 | -0.06 0.04 0.02 | 0.00 0.01 | -1.40 -1.40", "Zr1 | -1.99 -1.61 -0.82 | -0.02 0.01 -0.16 | 0.00 0.04 | 2.60 2.58", "O4 | -0.06 1.88 1.07 | 0.05 -0.04 -0.07 | 0.00 0.01 | -1.38 -1.39", "O5 | -0.47 -0.68 -2.14 | -0.03 0.00 -0.15 | 0.00 0.03 | -1.41 -1.40", "O6 | -1.19 1.80 -1.71 | 0.00 0.01 -0.06 | 0.00 0.00 | -1.37 -1.37", "O7 | 2.28 -0.34 -2.26 | -0.01 0.00 0.00 | 0.00 0.00 | -1.38 -1.39", "O8 | 2.63 2.37 0.84 | 0.04 0.03 0.01 | 0.00 0.00 | -1.40 -1.39", "Zr2 | -2.08 -1.68 4.09 | 0.08 0.06 0.06 | 0.00 0.00 | 2.73 2.73", "Zr3 | 0.66 0.79 4.12 | -0.05 -0.06 0.03 | 0.00 0.01 | 2.74 2.73", "O9 | -0.61 -0.65 5.21 | -0.03 0.01 0.24 | 0.00 0.00 | -1.41 -1.39", "O10 | -3.75 2.39 3.35 | -0.04 0.03 0.05 | 0.00 0.00 | -1.38 -1.37", "Zr4 | -2.04 3.41 4.17 | 0.02 0.00 -0.01 | 0.00 0.00 | 2.74 2.73"]}, "curves_in_HSE06": {"columns": "x | Q in u½Å | the cell's energy in eV above its own minimum, of C_O–Y_Zr(-1) | of C_O–Y_Zr(-2). Brackets mark a point that the curve leaves out, as one charge's electrons are changing their state there or before it, and a dash one that wasn't obtained.", "points": ["-0.46 | -2.89 | 2.685 | –", "-0.38 | -2.35 | 1.467 | –", "-0.28 | -1.72 | 0.634 | –", "-0.20 | -1.27 | 0.302 | (2.873)", "0.00 | 0.00 | 0.000 | (2.516)", "0.17 | 1.04 | 0.107 | (2.180)", "0.33 | 2.07 | 0.335 | 1.536", "0.50 | 3.11 | 0.601 | 0.910", "0.67 | 4.14 | 0.860 | 0.430", "0.83 | 5.18 | 1.089 | 0.117", "1.00 | 6.21 | 1.325 | 0.000", "1.19 | 7.37 | 1.751 | 0.179", "1.34 | 8.30 | 2.340 | 0.626", "1.49 | 9.25 | 3.259 | 1.428", "1.64 | 10.19 | 4.562 | 2.633"]}, "host_crystal": {"primitive_cell_Å": ["0.0000 5.0511 0.0000", "-0.0077 0.0000 5.0781", "5.2654 0.0000 -0.0080"], "supercell_matrix": [[-2, 1, -1], [1, -2, -1], [-1, -2, 1]], "nearest_image_Å": 12.5, "means_over_directions_in_r²SCAN": {"optical_permittivity": 4.88, "static_permittivity": 23.6, "mean_longitudinal_optical_phonon_meV": 83}, "masses_of_one_band_and_valley_in_HSE06": {"electron": {"density_of_states": 1.8, "harmonic_mean": 1.8}, "hole": {"density_of_states": 2.5, "harmonic_mean": 1.7}}}, "notes_on_the_results": {"notes_with_values_in_HSE06_unless_they_name_another_method": ["This C_O–Y_Zr(-1) lies 0.31 eV above the lowest that was found at that charge, and so is metastable. The level between the two charges' lowest states is at 3.45 eV from the valence band's edge.", "At the other charge's structure C_O–Y_Zr(-1) has a lower electronic state than the one whose values are given: by 0.51 eV in HSE06 (net spin 2 μB), 0.66 eV in DD-r²SCAN (net spin 2 μB), 0.64 eV in HISS (net spin 2 μB) and 0.49 eV in r²SCAN (net spin 2 μB).", "In the search for starts this pair at -2 lay above its separated parts at every Fermi level, so there it isn't bound, and would last only while they can't move.", "In HSE06, DD-r²SCAN, HISS and r²SCAN the level stops moving along the line before it reaches the valence band. An excited state, which an extended curve may follow, or other motions could still take it there, so this doesn't show that holes are captured slowly.", "In HSE06 the carrier changes its orbital on the defect between the minima. The curves keep to one orbital, so barriers beyond that change are less sure.", "In HSE06, DD-r²SCAN, HISS and r²SCAN an atom moves by over 0.6 Å, so one straight vibration describes the change only roughly."]}, "run_times": ["HSE06 relaxation and search for lower electronic states in our DFT code, 4 runs (144 atoms): 30 to 50 s each on one H100.", "HSE06 in our DFT code: both charges' relaxations, the points of both curves, and the searches for lower electronic states (144 atoms): 330 s on one H100.", "HSE06 relaxation of the perfect supercell, and band edges in the primitive cell, in our DFT code (144 atoms): 24 s on one H200.", "HSE06 electron–phonon couplings with the band edges in our DFT code (144 atoms): 144 s on one H100.", "DD-r²SCAN in our DFT code: both charges' relaxations, the points of both curves, and the searches for lower electronic states (144 atoms): 332 s on one H100.", "DD-r²SCAN relaxation of the perfect supercell, and band edges in the primitive cell, in our DFT code (144 atoms): 24 s on one H200.", "HISS in our DFT code: both charges' relaxations, the points of both curves, and the searches for lower electronic states (144 atoms): 376 s on one H100.", "HISS relaxation of the perfect supercell, and band edges in the primitive cell, in our DFT code (144 atoms): 34 s on one H200.", "r²SCAN in our DFT code: both charges' relaxations, the points of both curves, and the searches for lower electronic states (144 atoms): 2,005 s on 32 vCPUs (AMD EPYC 9755).", "r²SCAN relaxation of the perfect supercell, and band edges in the primitive cell, in our DFT code (144 atoms): 17 s on 32 vCPUs (AMD EPYC)."]}